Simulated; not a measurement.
{"material": "amorphous SiO₂/largely crystalline HfO₂ with an oxide layer of 50% Ce and 50% In", "family": "dipole layers between amorphous silica and largely crystalline hafnia", "design": {"dopant": "Ce", "codopant": "In", "share": 50}, "added_cations_1e14_per_cm2": {"Ce": 3.63, "In": 3.63}, "method": "Learned potentials made this structure. NEP89 quenched the two films, and PET-MAD relaxed them, and then, with every mass set to 25 u, melted the middle of the stack at 5000 K, held it at 3200 K for 4.5 ps, cooled it to 1400 K in 9 ps and then to 100 K, and relaxed it. r²SCAN at 500 eV (PAW, Γ point, dipole correction) then relaxed it for up to 12 steps, towards 0.12 eV/Å. Atoms tagged 0 stayed where the potentials put them, and those tagged 2 moved as one body. The undoped stacks' and crystalline oxides' values were calculated beforehand in the DFT code, with the same PAW files. A threshold shift is the vacuum step of a blank, which is the same stack with a layer of HfO₂, less this stack's.", "check_against_measurements": "This method missed its check: for six elements, differences between mean shifts were 0.32 V off, where 0.25 was allowed and predicting no change gives 0.44. That supports a large change's direction, and not its size. The other quantities are unchecked. No measured shift was compared for Ce. No measured shift was compared for In.", "limits": "There is no silicon channel, gate metal or fixed charge, and the layer was put at the interface by hand. The potentials have no explicit long-range electrostatics. PET-MAD's energies favour large dipoles more than r²SCAN's do, so it probably exaggerates differences between layers. The slab's free faces can set its gap. The melt's height is fixed by an assumed volume for each oxide, which the added thickness mostly repeats.", "note": "This is one small glass. Its step scatters from glass to glass by 0.6 to 1.2 V, depending on the layer, so only the mean of many is a prediction. A state's shares are as the DFT code divides it among the atoms, and another division would give other shares.", "zero_of_the_shifts": "The blank only adds HfO₂ to HfO₂, which should shift nothing, yet its vacuum step lies 0.26 ± 0.05 V from that of the stack with no layer, for an unknown cause. So the zero of these shifts is unsure by about that much, and those from the blank were mostly more negative than the measured ones.", "threshold_shift_of_all_cells_V": {"mean": -0.339, "standard_error": 0.061, "cells": 121, "mean_from_the_stack_with_no_layer": -0.083}, "r2SCAN": {"vacuum_step_hafnia_less_silica_eV": -1.823, "slab_gap_eV": 1.01, "highest_filled_state_shares": {"O": 0.93, "Si": 0.03, "Hf": 0.0, "In": 0.02, "Ce": 0.02}, "lowest_empty_state_shares": {"O": 0.03, "Si": 0.0, "Hf": 0.0, "In": 0.0, "Ce": 0.97}, "threshold_shift_V": 0.4, "largest_force_left_eV_per_angstrom": 1.538, "dopants": {"Ce": {"effective_coordination_number": 3.64, "oxygen_bond_angstrom": 2.169, "share_of_its_oxygens_on_Si": 0.43, "share_of_its_oxygens_on_Hf": 0.43}, "In": {"effective_coordination_number": 4.37, "oxygen_bond_angstrom": 2.117, "share_of_its_oxygens_on_Si": 0.53, "share_of_its_oxygens_on_Hf": 0.35}}, "Si_O_Si_bridges": 39, "oxygens_on_one_Si": 18, "O_O_bonds": 0}, "structure_from_the_learned_potentials": {"cell_angstrom": [10.5, 10.5, 29.0], "elements": "O O Si O O O O O O Si Si O Si Si Si O O O Si O O O Si O O O Si Si O O Si O O O Si O Si O O Si O O O O O Si O Si O Si Si O O Si Si Si O O O O O Si O O O O Si Si O O O O Hf Hf O Hf O O Hf O Hf O O Hf Hf O Hf O Hf O O O O O O Hf O O O O O Hf O Hf O O Hf Hf O O Hf O O O O O O O O O Hf O O O O Hf O O Hf Hf Hf O O Hf O Hf Hf O O O O O Hf O O O O In O O O Ce O O In Ce O Ce O O In In O O Ce O", "tags": "1000010001111101010001000001111010010001110111011001110010010001001010101112121211112221212222111111221111212121222121221211221211112222222211221111111111111111111111", "positions_angstrom": [[5.343, 4.559, 9.989], [2.27, 1.735, 8.216], [4.449, 5.534, 6.019], [8.019, 7.15, 5.026], [8.524, 3.012, 6.251], [10.299, 5.183, 10.258], [5.318, 6.712, 5.278], [0.569, 9.319, 8.466], [6.514, 10.289, 7.516], [3.196, 0.888, 9.258], [2.514, 6.859, 11.93], [5.794, 8.641, 9.54], [1.783, 2.784, 11.004], [8.312, 9.447, 16.761], [6.81, 8.898, 8.334], [4.586, 1.015, 12.556], [5.598, 1.404, 5.654], [8.335, 9.041, 8.948], [6.651, 0.181, 5.918], [6.735, 7.722, 7.224], [9.37, 0.597, 7.67], [1.975, 4.774, 18.073], [8.494, 4.187, 7.363], [1.124, 5.967, 8.142], [9.398, 8.479, 6.717], [2.342, 7.92, 6.995], [1.857, 1.486, 6.629], [9.702, 3.684, 10.04], [4.727, 0.997, 9.741], [1.614, 6.057, 12.949], [6.57, 9.673, 14.436], [7.057, 4.287, 8.064], [6.539, 6.078, 13.885], [2.818, 5.676, 5.925], [5.484, 4.293, 8.408], [2.19, 4.162, 10.103], [4.62, 2.615, 6.151], [8.17, 0.663, 5.482], [8.886, 5.684, 6.947], [7.172, 7.131, 12.865], [0.535, 9.887, 12.579], [6.618, 6.461, 11.447], [1.88, 10.378, 6.397], [4.076, 6.45, 11.691], [0.245, 2.57, 10.536], [1.297, 5.507, 9.701], [4.791, 5.529, 7.614], [1.634, 9.162, 13.488], [8.698, 7.55, 13.055], [1.972, 9.331, 7.63], [1.638, 6.504, 6.675], [8.456, 3.446, 11.083], [9.666, 9.96, 15.994], [5.311, 5.443, 11.417], [9.27, 1.555, 6.347], [6.573, 7.714, 5.604], [2.678, 8.432, 12.435], [0.367, 1.914, 6.07], [4.869, 4.063, 5.419], [0.868, 8.21, 14.586], [4.868, 2.918, 7.753], [9.285, 6.987, 6.065], [3.149, 9.836, 8.622], [5.159, 4.184, 12.399], [9.59, 3.572, 8.391], [6.321, 9.27, 5.132], [8.818, 3.332, 12.828], [9.541, 9.507, 7.973], [2.433, 1.324, 10.627], [3.066, 2.214, 5.832], [1.89, 6.82, 10.425], [0.346, 6.641, 5.674], [4.8, 4.048, 19.889], [6.435, 6.548, 18.469], [8.299, 2.46, 18.69], [3.038, 0.58, 22.436], [6.426, 2.867, 20.269], [8.288, 9.672, 21.958], [4.956, 9.222, 19.755], [6.537, 7.267, 23.971], [0.497, 8.278, 16.669], [0.865, 9.828, 18.075], [9.97, 0.152, 20.2], [6.419, 1.518, 18.729], [10.038, 5.828, 22.448], [3.034, 4.454, 23.921], [8.291, 3.163, 23.544], [2.133, 2.988, 12.551], [4.789, 8.415, 23.542], [7.818, 0.078, 17.868], [1.289, 6.944, 22.155], [4.787, 1.699, 22.151], [4.788, 6.946, 22.153], [3.036, 9.704, 23.904], [2.472, 10.216, 14.389], [8.381, 9.338, 19.822], [2.999, 1.756, 15.898], [0.87, 7.126, 18.56], [6.596, 0.182, 20.304], [6.705, 8.147, 19.8], [10.036, 7.266, 23.97], [3.038, 5.827, 22.448], [4.787, 7.925, 18.194], [1.643, 3.891, 19.943], [4.832, 0.131, 18.398], [6.534, 5.425, 20.286], [6.537, 5.83, 22.445], [5.183, 6.259, 15.244], [10.042, 2.014, 23.964], [10.24, 3.471, 17.026], [8.288, 8.418, 23.543], [3.839, 4.916, 15.576], [8.293, 4.422, 21.965], [1.292, 1.698, 22.146], [1.284, 9.67, 21.957], [4.66, 5.475, 18.43], [6.54, 9.71, 23.914], [10.162, 4.623, 19.929], [4.793, 9.671, 21.958], [10.043, 4.456, 23.922], [0.908, 8.958, 19.872], [3.038, 2.01, 23.971], [3.284, 2.86, 20.286], [10.264, 6.428, 16.105], [4.784, 4.42, 21.965], [4.787, 3.163, 23.546], [6.536, 6.266, 16.596], [6.538, 4.457, 23.916], [8.154, 4.08, 19.881], [2.995, 6.788, 18.528], [10.254, 5.297, 17.735], [2.961, 8.471, 19.905], [8.287, 6.947, 22.154], [10.04, 0.579, 22.438], [6.538, 2.017, 23.967], [1.288, 8.414, 23.542], [6.538, 0.581, 22.439], [3.04, 7.264, 23.974], [10.037, 9.708, 23.913], [8.289, 1.698, 22.151], [8.285, 5.42, 18.384], [9.761, 8.046, 20.382], [1.291, 3.163, 23.544], [1.288, 4.419, 21.963], [6.766, 0.34, 11.248], [6.304, 8.607, 13.162], [2.987, 5.583, 20.35], [3.038, 1.696, 13.809], [4.457, 8.075, 15.204], [5.081, 2.892, 18.095], [1.081, 2.182, 19.074], [10.21, 1.496, 17.833], [2.478, 7.998, 16.886], [9.87, 2.176, 13.179], [9.488, 0.233, 13.447], [6.079, 2.362, 11.67], [8.848, 8.337, 17.828], [3.847, 9.719, 16.268], [7.185, 8.889, 15.762], [7.324, 2.848, 13.24], [3.433, 3.477, 16.872], [10.277, 6.392, 13.823], [9.254, 4.734, 13.377], [7.624, 0.258, 13.988], [5.098, 9.728, 11.205], [5.332, 0.03, 15.036]]}, "structure_after_r2SCAN": {"cell_angstrom": [10.5, 10.5, 29.0], "elements": "O O Si O O O O O O Si Si O Si Si Si O O O Si O O O Si O O O Si Si O O Si O O O Si O Si O O Si O O O O O Si O Si O Si Si O O Si Si Si O O O O O Si O O O O Si Si O O O O Hf Hf O Hf O O Hf O Hf O O Hf Hf O Hf O Hf O O O O O O Hf O O O O O Hf O Hf O O Hf Hf O O Hf O O O O O O O O O Hf O O O O Hf O O Hf Hf Hf O O Hf O Hf Hf O O O O O Hf O O O O In O O O Ce O O In Ce O Ce O O In In O O Ce O", "tags": "1000010001111101010001000001111010010001110111011001110010010001001010101112121211112221212222111111221111212121222121221211221211112222222211221111111111111111111111", "positions_angstrom": [[5.294, 4.426, 10.0], [2.27, 1.735, 8.216], [4.449, 5.534, 6.019], [8.019, 7.15, 5.026], [8.524, 3.012, 6.251], [10.277, 5.169, 10.268], [5.318, 6.712, 5.278], [0.569, 9.319, 8.466], [6.514, 10.289, 7.516], [3.183, 0.865, 9.277], [2.664, 6.91, 11.758], [5.817, 8.687, 9.577], [1.707, 2.754, 10.992], [8.235, 8.766, 16.529], [6.81, 8.898, 8.334], [4.534, 1.204, 12.594], [5.598, 1.404, 5.654], [8.335, 9.049, 8.958], [6.651, 0.181, 5.918], [6.735, 7.722, 7.224], [9.37, 0.597, 7.67], [1.723, 4.279, 17.74], [8.494, 4.187, 7.363], [1.124, 5.967, 8.142], [9.398, 8.479, 6.717], [2.342, 7.92, 6.995], [1.857, 1.486, 6.629], [9.651, 3.682, 10.028], [4.718, 0.931, 9.851], [1.998, 5.911, 12.799], [6.657, 9.253, 14.243], [7.057, 4.287, 8.064], [6.962, 5.94, 13.711], [2.818, 5.676, 5.925], [5.484, 4.293, 8.408], [2.147, 4.122, 10.074], [4.62, 2.615, 6.151], [8.17, 0.663, 5.482], [8.886, 5.684, 6.947], [7.486, 6.892, 12.574], [0.32, 9.783, 12.354], [6.836, 6.288, 11.175], [1.88, 10.378, 6.397], [4.267, 6.769, 11.282], [0.176, 2.545, 10.501], [1.273, 5.478, 9.684], [4.791, 5.529, 7.614], [1.493, 9.19, 13.255], [9.008, 7.321, 12.633], [1.972, 9.331, 7.63], [1.638, 6.504, 6.675], [8.336, 3.434, 10.983], [9.566, 9.326, 15.792], [5.376, 5.573, 11.225], [9.27, 1.555, 6.347], [6.573, 7.714, 5.604], [2.636, 8.481, 12.249], [0.367, 1.914, 6.07], [4.869, 4.063, 5.419], [0.949, 8.026, 14.304], [4.868, 2.918, 7.753], [9.285, 6.987, 6.065], [3.149, 9.836, 8.622], [5.058, 4.54, 12.422], [9.59, 3.572, 8.391], [6.321, 9.27, 5.132], [8.742, 3.207, 12.685], [9.541, 9.507, 7.973], [2.392, 1.303, 10.618], [3.066, 2.214, 5.832], [1.875, 6.807, 10.347], [0.346, 6.641, 5.674], [4.686, 3.201, 19.55], [6.222, 5.694, 17.986], [8.206, 1.8, 18.208], [2.886, -0.26, 22.08], [6.345, 2.078, 19.94], [8.136, 8.832, 21.601], [4.884, 8.476, 19.327], [6.385, 6.427, 23.614], [0.468, 7.83, 16.342], [0.844, 9.285, 17.755], [9.846, -0.653, 19.939], [6.403, 0.765, 18.39], [9.886, 4.988, 22.091], [2.882, 3.614, 23.565], [8.14, 2.323, 23.188], [2.008, 2.95, 12.534], [4.638, 7.575, 23.185], [7.789, -0.68, 17.678], [1.138, 6.104, 21.799], [4.635, 0.859, 21.794], [4.637, 6.106, 21.796], [2.884, 8.864, 23.548], [2.402, 10.15, 14.18], [8.273, 8.538, 19.502], [1.99, 1.627, 15.946], [0.785, 6.606, 18.202], [6.432, -0.607, 19.965], [6.593, 7.358, 19.308], [9.885, 6.426, 23.614], [2.886, 4.987, 22.091], [4.645, 7.091, 17.802], [1.41, 3.261, 19.54], [4.884, -0.725, 17.872], [6.337, 4.637, 19.852], [6.385, 4.99, 22.088], [5.27, 5.218, 14.474], [9.89, 1.174, 23.608], [10.044, 3.136, 16.599], [8.136, 7.578, 23.186], [4.17, 3.504, 14.823], [8.141, 3.582, 21.608], [1.14, 0.858, 21.789], [1.132, 8.83, 21.601], [4.373, 4.59, 17.992], [6.388, 8.87, 23.557], [9.979, 4.097, 19.674], [4.642, 8.831, 21.602], [9.891, 3.616, 23.566], [0.779, 8.315, 19.528], [2.886, 1.17, 23.614], [3.05, 2.16, 19.774], [10.297, 5.993, 15.7], [4.632, 3.58, 21.609], [4.636, 2.323, 23.19], [6.236, 5.158, 16.152], [6.387, 3.617, 23.559], [8.055, 3.37, 19.462], [2.821, 6.106, 18.254], [10.081, 4.925, 17.368], [2.865, 7.826, 19.529], [8.135, 6.107, 21.797], [9.888, -0.261, 22.081], [6.386, 1.176, 23.61], [1.136, 7.574, 23.186], [6.386, -0.259, 22.083], [2.889, 6.424, 23.617], [9.886, 8.868, 23.556], [8.138, 0.858, 21.795], [8.125, 4.775, 18.012], [9.672, 7.276, 20.024], [1.139, 2.323, 23.187], [1.136, 3.579, 21.606], [6.945, 0.317, 11.483], [6.631, 8.353, 12.835], [2.84, 4.881, 20.017], [2.868, 1.764, 13.941], [4.403, 6.991, 14.611], [5.019, 2.096, 17.754], [0.666, 1.603, 18.8], [10.326, 1.093, 17.032], [2.44, 7.274, 16.504], [9.514, 1.818, 12.838], [8.934, -0.052, 12.549], [5.897, 2.414, 11.704], [8.824, 7.583, 17.471], [3.9, 8.636, 15.737], [6.98, 8.332, 15.59], [7.185, 3.013, 13.205], [3.348, 2.954, 16.721], [10.547, 6.142, 13.474], [9.558, 4.434, 13.19], [7.76, -0.104, 14.212], [5.174, 9.681, 11.317], [5.144, -0.724, 14.446]]}, "run_times": ["melt and quench of 2 cells with the learned potential PET-MAD, 64 runs (166 atoms): 2,064 to 6,425 s each on 4 vCPUs (AMD EPYC, Intel Xeon).", "r²SCAN relaxation, 127 runs (166 atoms): 439 to 4,465 s each on 16 vCPUs (AMD EPYC, Intel Xeon).", "HSE06 single point, 4 runs (166 atoms): 802 to 1,595 s each on 16 vCPUs (AMD EPYC, Intel Xeon).", "r²SCAN relaxation, with no result as it passed its time limit: 21,604 s on 16 vCPUs (AMD EPYC)."]}